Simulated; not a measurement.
{"formula": "CuPuCl4", "space_group": "C2/c", "property": "effective masses", "method": {"name": "r²SCAN+rVV10 without spin–orbit coupling or phonons, as the bare bands' conductivity masses, averaged over each edge's carriers at 300 K", "program": "The DFT code and BoltzTraP2 26.3.1"}, "notes": ["A carrier's mass is the harmonic mean over directions.", "The distance to the next band is the least at one k-point, among the states within 0.1 eV of the edge.", "A density-of-states mass is that of one band with both spins which would hold as many carriers.", "The moments are held in their order, which a real crystal may have lost at 300 K. Another order, even of nearly the same energy, can halve or double a heavy mass.", "Values are capped at 50 mₑ. A heavier mass is only rough, and the interpolation's noise can make it far too light.", "In reality an actinide's 5f bands are much changed by spin–orbit coupling and by correlation, which are left out, so the figures for any edge that is made of them are only a rough guide.", "Coordinates of k are in the reciprocal axes of the conventional cell.", "The remaining notes are on the crystal's structure and ground state.", "r²SCAN binds monovalent Cu in halides too weakly against divalent Cu and the metal, by 0.3 to 0.5 eV for each Cu atom in our tests against measurement. So it makes the real CuCl, CuBr and CuI unstable, and halides with less Cu too stable.", "A partly filled 5f shell has several states in r²SCAN, and a calculation can end in one that is up to 0.1 eV per atom above the lowest, with another gap and another ranking of the magnetic orders.", "r²SCAN puts the filled 5f levels of plutonium too high and the empty ones too low, so the real gap may be much wider than r²SCAN's, as it was by 1.5 to 2 eV in our tests of three dioxides.", "With spin–orbit coupling a gap in r²SCAN+rVV10 is usually too narrow, so it needn't be nearer the real one than the gap without.", "r²SCAN+rVV10 can choose the wrong magnetic order, or give one to a crystal that really has none."], "caution": "Some of these results are doubtful; see the notes after them.", "structure": {"cell": {"a": 11.692, "b": 7.254, "c": 7.636, "beta": 87.63}, "sites": [["Cu", "4e", 0, 0.7375, 0.25], ["Pu", "4c", 0.25, 0.25, 0], ["Cl", "8f", 0.0186, 0.2488, 0.0247], ["Cl", "8f", 0.2428, 0.4256, 0.6853]], "relaxed_in": "r²SCAN+rVV10", "starting_structure": "a calculated one from the Alexandria database"}, "values": {"electron_mass_mₑ": 7.4, "electron_masses_by_direction_mₑ": {"along c": 4.8, "along b": 5.6, "normal to the bc plane": "over 50"}, "electron_density_of_states_mass_mₑ": 7.3, "effective_density_of_conduction_states_at_300_K_per_cm3": 5e+20, "conduction_bottom_at": "near k = (0.92, 0, 0.44)", "distance_to_the_next_conduction_band_of_its_spin_eV": 0.0, "distance_to_the_conduction_bottom_of_the_other_spin_eV": 1.59, "hole_mass_mₑ": 36, "hole_masses_by_direction_mₑ": {"at 3° from [101]": 15, "at 26° from [10−1]": "over 50", "along b": "over 50"}, "hole_density_of_states_mass_mₑ": 13, "effective_density_of_valence_states_at_300_K_per_cm3": 1.2e+21, "valence_top_at": "zone-boundary point k = (0.5, 0.5, 0.5)", "distance_to_the_next_valence_band_of_its_spin_eV": 0.0, "distance_to_the_valence_top_of_the_other_spin_eV": 0.44}, "ground_state": {"method": "r²SCAN+rVV10", "program": "dft", "energy_above_hull_meV_per_atom": 117, "magnetic_order": "ferromagnetic", "kind_of_order_is_decided_in_this_method": false}, "notes_on_the_results": {"notes": ["Electrons, whose edge lies at a point near k = (0.92, 0, 0.44): 4.79 mₑ along c, 5.57 along b and 65 normal to the bc plane, with a harmonic mean of 7.43. Their density-of-states mass, that of one band with both spins which would hold as many carriers as all their valleys do, is 7.32 mₑ. At the edge's own wavevector, the next band of its spin lies 0.02 eV higher. Among the states within 0.1 eV of the edge, that vertical distance falls to zero. The other spin's edge lies about 1.59 eV higher.", "Holes, whose edge lies at the zone-boundary point k = (0.5, 0.5, 0.5): 15.0 mₑ at 3° from [101], 95 at 26° from [10−1] and 190 along b, with a harmonic mean of 36.3. Their density-of-states mass, that of one band with both spins which would hold as many carriers as all their valleys do, is 12.9 mₑ. At the edge's own wavevector, the next band of its spin lies 0.07 eV lower. Among the states within 0.1 eV of the edge, that vertical distance falls to zero. The other spin's edge lies about 0.44 eV lower.", "The gap of these bands, 0.93 eV, is well under HSE06's, 3.01, so their edges may be other states than the real ones, or have other shapes.", "The remaining notes are on the crystal's structure and ground state.", "The ground state's moments on plutonium are the spins alone, without the orbital moments that spin–orbit coupling brings. The real moments on plutonium, and their order, may be quite different, or they may vanish.", "The magnetic order is undecided, since the lowest states are too close to rank with confidence.", "The gap depends on the order: in r²SCAN+rVV10 and on the same k-points, another state, with opposed spins and no net moment, has a gap that is 0.05 eV wider."], "on_the_method": {"known_error": "We have no test on magnets or on bands as narrow as its electrons' and holes', whose masses depend strongly on the functional, and whose real carriers often hop as small polarons."}}, "run_times": {"this_property": ["r²SCAN+rVV10 single point with band energies, 6 runs (12 atoms, 128 k-points, spin-polarised): from 41 s (bands at 46 k-points) to 2.4 min (bands at 320 k-points) on 16 vCPUs, summing to 8.7 min.", "BoltzTraP2, band interpolation and Boltzmann transport (12 atoms, 13 bands, 346 irreducible k-points): 9 s on 4 vCPUs (AMD EPYC).", "Together these used 2.3 vCPU-hours."]}}